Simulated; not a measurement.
{"formula": "CoCrO3", "space_group": "R-3", "property": "magnetocrystalline anisotropy and orbital moments", "method": {"name": "r²SCAN with spin–orbit coupling, in the projected form, by second variation", "program": "dft", "known_error": "On insulators with first-row d³ or high-spin d⁵ ions in our tests, it missed the measured anisotropy by up to 0.35 meV per magnetic atom. On eight of those in the DFT code, second variation missed by up to 0.13 meV, which was half of that crystal's measured value, and gave the wrong sign for one with a tiny anisotropy. r²SCAN has no unique form for spins that can tilt. On 60 random magnets with small cells, in the DFT code but with older PAW data and coarser k-meshes, the spin–orbit part in its multicollinear form, which we trust less, differed from the projected form's by a median of 21%, and had the other sign for 6. In the projected form, second variation came within 10% of self-consistent runs for 56 of the 58 of those that had both."}, "notes": ["The anisotropy is for 0 K, and includes the dipolar energy. We haven't tested the orbital moments against measurements.", "The remaining notes are on the crystal's structure and ground state.", "In our tests on oxides, the gap in r²SCAN with a U missed measured ones by 0.5 eV on average, and was about as often too wide as too narrow.", "r²SCAN+U can choose the wrong magnetic order, or give one to a crystal that really has none."], "caution": "Some of these results are doubtful; see the notes after them.", "values": {"anisotropy_constant_MJ_per_m3": 0.29, "anisotropy_energy_meV_per_magnetic_atom": 0.082, "easy_axis": "c", "direction_is_clear_of_the_known_error": false, "orbital_moments_μB": {"spins along c": {"Cr": -0.017}, "spins along a": {"Cr": -0.019}}}, "structure": {"cell": {"a": 4.857, "c": 13.378}, "sites": [["Co", "6c", 0, 0, 0.1559], ["Cr", "6c", 0, 0, 0.3501], ["O", "18f", 0.007, 0.3087, 0.7523]], "relaxed_in": "r²SCAN+U (U = 2.3 eV on Co and 1 eV on Cr)", "starting_structure": "a calculated one from the Open Quantum Materials Database"}, "ground_state": {"method": "r²SCAN+U", "program": "dft", "energy_above_hull_meV_per_atom": 61, "magnetic_order": "antiferromagnetic"}, "notes_on_the_results": {"notes": ["In the calculated order, spins are opposed in all of the Cr–Cr pairs at 2.84 Å and in all at 4.01 Å. The real crystal's pattern can be another.", "Spin–orbit coupling is added to the collinear state by second variation. In r²SCAN the spin moments within atomic spheres are Co ±0.03, Cr ±2.31 μB. This calculation leaves out the U, so its moments and gap differ from the ground state's. Without spin–orbit coupling, and on a rough k-mesh, the gap is about 1.7 eV.", "The easy axis comes out as c. Spins at right angles to it, along a, cost 0.082 meV per magnetic atom more, so K = 0.288 MJ/m³, to within about 0.005 from the k-points and their smearing. In our tests on insulators semilocal functionals have missed by as much as this K, so which direction is easiest is in some doubt.", "In meV per magnetic atom, the energy along a less that along c is made of +0.059 from spin–orbit coupling in second variation and +0.023 from the dipolar fields between the atoms (without a sample's shape). Half the change in each element's spin–orbit energy is Co +0.092, Cr −0.030, O −0.005. That splits what two elements cause together equally between them, and would add up to the first part if second order were exact.", "Orbital moments are means over a site's atoms, projected on orthogonalised (Löwdin) atomic orbitals, in second variation, and positive where parallel to the atom's spin.", "The dipolar part is summed over the spin density of the run without spin–orbit coupling. It leaves out each atom's field on itself, taking an atom to be all the points that lie nearest to it.", "In its projected form, r²SCAN sees the spin density only along the direction that is being tested, so a tilt of the spins away from that direction has no exchange field.", "The finest k-mesh has 800 points, with a smearing of 0.05 eV. The directions are compared by their free energies at that smearing. The PAW data and the cutoff, of 594 eV, are the defaults of the DFT code."]}, "run_times": {"this_property": ["r²SCAN single point (10 atoms, 100 k-points, spin-polarised): 23 s on 4 vCPUs (Intel Xeon).", "NumPy and SciPy, dipolar sum over the spin density: 8 s on 4 vCPUs (Intel Xeon).", "r²SCAN single point with force-theorem magnetic anisotropy, continued from the converged state (10 atoms, 100 k-points, 800-point k-mesh for the non-self-consistent bands, spin-polarised): 2.6 min on 4 vCPUs (Intel Xeon).", "Together these used 13 vCPU-minutes."]}}